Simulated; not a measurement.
{"formula": "Fe2RhIr9", "space_group": "P4/mmm", "property": "Mössbauer parameters", "of": {"nucleus": "193Ir"}, "method": {"name": "r²SCAN", "program": "dft", "known_error": "These runs use the DFT code's usual PAW data, as the ground state did."}, "notes": ["The hyperfine field rests on the calculated magnetic order, leaves out its orbital and dipolar parts, which can be as large, and isn't given as a value. It has hardly been tested at this nucleus, and may be several times off.", "Spin–orbit coupling is left out, which can move the gradients at and beside Ir. In our tests it moved some heavy elements' by next to nothing, and Bi's in Bi₂Se₃ by over half.", "The gradients are those of the magnetic state, whose order, uneven filling of the orbitals or slight distortion can give a site a gradient or an asymmetry that the structure's symmetry forbids.", "A range runs over a site's atoms, which the magnetic state makes differ.", "The remaining notes are on the crystal's structure and ground state.", "r²SCAN puts the magnetic metals Cr, Fe and Co too low in energy beside many of their compounds, so one that has been made can seem unstable, most of all where that element is among its competing phases.", "r²SCAN can give a metal moments that are too large, or that the real one lacks, and can choose the wrong order."], "caution": "Some of these results are doubtful; see the notes after them.", "structure": {"cell": {"a": 3.813, "c": 11.465}, "sites": [["Fe", "2g", 0, 0, 0.3354], ["Rh", "1a", 0, 0, 0], ["Ir", "1c", 0.5, 0.5, 0], ["Ir", "2e", 0, 0.5, 0.5], ["Ir", "2h", 0.5, 0.5, 0.3341], ["Ir", "4i", 0, 0.5, 0.1674]], "relaxed_in": "r²SCAN", "starting_structure": "a calculated one from the Alexandria database"}, "values": {"sites": {"Ir1": {"isomer_shift_mm_per_s": 0.27, "quadrupole_splitting_mm_per_s": -0.28, "Vzz_1e21_V_per_m2": -1.74, "asymmetry": 0.54, "Vzz_axis": "along c", "contact_hyperfine_field_T": null}, "Ir2": {"isomer_shift_mm_per_s": {"from": 0.36, "to": 0.42}, "quadrupole_splitting_mm_per_s": {"from": -1.05, "to": -0.73}, "Vzz_1e21_V_per_m2": {"from": -6.82, "to": -4.61}, "asymmetry": {"from": 0.08, "to": 0.43}, "Vzz_axis": "at right angles to c", "contact_hyperfine_field_T": null}, "Ir3": {"isomer_shift_mm_per_s": 0.35, "quadrupole_splitting_mm_per_s": -0.88, "Vzz_1e21_V_per_m2": -5.71, "asymmetry": 0.06, "Vzz_axis": "along c", "contact_hyperfine_field_T": null}, "Ir4": {"isomer_shift_mm_per_s": {"from": 0.32, "to": 0.33}, "quadrupole_splitting_mm_per_s": {"from": -0.56, "to": -0.38}, "Vzz_1e21_V_per_m2": {"from": -3.63, "to": -2.35}, "asymmetry": {"from": 0.09, "to": 0.5}, "Vzz_axis": "at right angles to c", "contact_hyperfine_field_T": null}}, "mean_isomer_shift_mm_per_s": 0.34}, "ground_state": {"method": "r²SCAN", "program": "dft", "energy_above_hull_meV_per_atom": 30, "magnetic_order": "antiferromagnetic"}, "notes_on_the_results": {"notes": ["The parameters are for atoms at rest. Velocities are for the γ ray of 73 keV. The splitting has the sign of eQVzz, for the ground level's tabulated quadrupole moment Q of +751 mb (Stone, IAEA, INDC(NDS)-0833, 2021). A site's number counts its element's sites in the structure's order.", "At Ir1, a coarser mesh of k-points changes the quadrupole splitting by 0.04 mm/s.", "At Ir1 the calculation gives a contact hyperfine field of zero.", "At Ir2, a coarser mesh of k-points changes the quadrupole splitting by 0.07 mm/s.", "At Ir2 the calculation gives a contact hyperfine field of zero.", "At Ir3 the calculation gives a contact hyperfine field of zero.", "At Ir4, a coarser mesh of k-points changes the quadrupole splitting by 0.04 mm/s.", "At Ir4 the calculation gives a contact hyperfine field of size 0.0 to 15.5 T.", "By Löwdin's projections in the DFT code, Ir2's d orbitals hold 7.95 electrons, and dxy + dx²−y² − (dxz + dyz)/2 − dz² is +0.10, with z along the axis of Vzz; Ir3's d orbitals hold 7.95 electrons, and dxy + dx²−y² − (dxz + dyz)/2 − dz² is +0.10, with z along the axis of Vzz; Ir4's d orbitals hold 7.90 electrons, and dxy + dx²−y² − (dxz + dyz)/2 − dz² is +0.06, with z along the axis of Vzz. These counts move charge from anions to cations, so they compare only between sites with like neighbours, and to about 0.03 electron. A positive imbalance makes Vzz more positive, but uneven p orbitals, which aren't counted, often outweigh it.", "The isomer shift is against Ir metal, from the density at the nucleus by a straight line that is fitted to the measured shifts of 7 sites. So few sites make the known error itself unsure, and five of them are complex ions, which we calculated in salts of our own choice."]}, "run_times": {"this_property": ["r²SCAN single point with electric field gradients (24 atoms, 528 k-points, spin-polarised): 3.2 min on 16 vCPUs (Intel Xeon).", "r²SCAN single point with electric field gradients on a coarser k-mesh as a check (24 atoms, 320 k-points, spin-polarised): 3.3 min on 16 vCPUs (Intel Xeon).", "r²SCAN single point (24 atoms, 400 k-points, spin-polarised): 2.8 min on 16 vCPUs (Intel Xeon).", "Together these used 2.5 vCPU-hours."]}}